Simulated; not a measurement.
{"title": "As (second layer) + Ge (top layer) → As (top layer) + Ge (second layer), on Si(001)-2×1, with its top layer of Ge", "sort": "direct exchange between the top two layers", "process": "epitaxy on Si from the vapour, or its doping, pretreatment or contamination", "equation": "As (second layer) + Ge (top layer) → As (top layer) + Ge (second layer)", "surface": "Si(001)-2×1, with its top layer of Ge: rows of dimers, eight to a cell. It is clean.", "series": [{"series": "direct exchange between the top two layers, as the dopant changes (crystal: Si; face: (001)-2×1; cover: none; top layers: with its top layer of Ge)", "what_changes": "the dopant", "here": "As"}, {"series": "direct exchange between the top two layers, as the top layers change (dopant: As; crystal: Si; face: (001)-2×1; cover: none)", "what_changes": "the top layers", "here": "with its top layer of Ge"}], "method": {"slab": "The slab has 7 atomic layers, and was built at the bulk's r²SCAN+rVV10 lattice constants. Its lowest two layers are held, as is the underside's ending of H. The top's reconstruction and cover were chosen, and weren't tested against others. For this record DFT relaxed all but the 64 held atoms of the slab's 144 (Ge₁₆Si₉₅AsH₃₂), in a periodic cell of 15.37 by 15.37 Å at 90° (2.36 nm²) that is 22.5 Å high.", "dft": "Plane-wave PAW DFT in our DFT code, with a cutoff of 510 eV (around which the plane waves fade out), the single k-point (0.25, 0.25), Gaussian smearing of 0.02 eV and a dipole correction. Structures were converged on r²SCAN+rVV10's own forces, to 0.03 eV/Å unless a doubt says otherwise, by our optimiser, in which a learned potential only chooses the next point. Each energy is then a single point with a search for lower electronic states, magnetic ones included. The values in HSE06-D3(BJ), rev-vdW-DF2 and RPBE are such single points on r²SCAN+rVV10's structures, and not those methods' own minima or saddles. RPBE has no dispersion term, so can put a state that dispersion binds, as it does a large adsorbed molecule, far too high.", "search": "Paths were searched with the potential PET-MAD (PET-MAD-S 1.6, learned from r²SCAN without spin), with D3(BJ) added. It relaxed 32 chains of images to 2 given ends, and found 32 paths, repeats included. 4 of the lowest paths were then tried in DFT. The record gives one that runs downhill from the gas if there is one, and otherwise the lowest, preferring those without side reactions. Each saddle has a negative curvature in DFT, and was followed down on both sides. A lower path, or another reaction altogether, may exist.", "zero_point_terms": "They are harmonic, from the vibrations of 7 atoms at and around the reacting bonds, with all the others held. Each is for r²SCAN+rVV10's own states, and needn't suit a method whose value is between others.", "warnings": "The optimiser's points go through the program's interface for dynamics, which can warn of a trajectory's energy whenever the search jumps to an unrelated structure. A real change of electronic state at a given structure shows against its single point, and is then listed as a doubt."}, "known_errors": ["This sort of step hasn't been checked against measurements. Where 17 of our saddles' energies from the gas were set against experiments, mostly for small molecules on silicon and metals, r²SCAN+rVV10 was off by 0.38 eV on average (70% of their mean size), and too low in 16. On the same structures the error was 0.30 eV (55%) in rev-vdW-DF2, 0.28 eV (51%) in RPBE.", "In 94 random steps of this kind, a second search with two to four times the tries found a path more than 0.1 eV lower, or one with no barrier, in 6, where barriers averaged 1.0 eV. Six slower ones hadn't ended, and neither search can find a mechanism that wasn't among its routes.", "On our structures, mostly of non-metals, VASP's single points repeated 133 of r²SCAN+rVV10's barriers to 0.008 eV on average (1% of their mean size), and 159 reaction energies to 0.012 eV (1%). A finer k-mesh moved such values by under 0.01 eV on average (under 1%), and by 0.17 eV at most.", "Energies are electronic ones, extrapolated to no smearing, with no zero-point, thermal or entropy terms and no spin–orbit coupling. They hold for this slab and coverage, and the slab's size wasn't varied for this case."], "doubts": ["Some of these results are doubtful; see the notes after them."], "reacting_bonds": {"site_and_mechanism": "the two bonded atoms swap places directly, with no adatom or vacancy to help"}, "outcome": "5 saddles were found on the path.", "values": [{"quantity": "barrier", "definition": "The energy of saddle 4 less that of the surface before the step. It's the path's largest rise from a minimum to a later saddle.", "eV": {"r²SCAN+rVV10": 1.5, "HSE06-D3(BJ)": 1.69, "rev-vdW-DF2": 1.29, "RPBE": 1.25}, "agreement": "The slab's 3 methods with dispersion span 0.40 eV, or 27% of r²SCAN+rVV10's value.", "zero_point_term_to_add_eV": {"r²SCAN+rVV10": -0.02}}, {"quantity": "reverse barrier", "definition": "The energy of saddle 4 less that of the path's end. It's the largest such rise on the way back from the path's end.", "eV": {"r²SCAN+rVV10": 2.03, "HSE06-D3(BJ)": 2.18, "rev-vdW-DF2": 1.68, "RPBE": 1.66}, "agreement": "The slab's 3 methods with dispersion span 0.50 eV, or 25% of r²SCAN+rVV10's value.", "zero_point_term_to_add_eV": {"r²SCAN+rVV10": -0.03}}, {"quantity": "reaction energy", "definition": "The energy of the path's end less that of the surface before the step. It's negative where the step releases energy. The product is the minimum in which this path ends, and may not be the lowest.", "eV": {"r²SCAN+rVV10": -0.53, "HSE06-D3(BJ)": -0.49, "rev-vdW-DF2": -0.39, "RPBE": -0.41}, "agreement": "The slab's 3 methods with dispersion agree on the sign, and span 0.14 eV, or 26% of r²SCAN+rVV10's value. RPBE, without dispersion, has the same sign as r²SCAN+rVV10.", "zero_point_term_to_add_eV": {"r²SCAN+rVV10": 0.01}}], "rate_constants": {"about": "log₁₀ of rates in s⁻¹ over one saddle at one site, by harmonic transition-state theory. Each takes its method's energies, and r²SCAN+rVV10's quantum vibrations of the atoms that the zero-point terms cover, with those under 50 cm⁻¹ raised to that. The spread is that of the methods with dispersion. It isn't the whole error, since tunnelling, other paths, anharmonic motion and the other atoms' entropy are left out. None is given where a barrier is too low for the theory, or from a molecule that the method binds by under 3kT. They haven't been checked against measurements, and aren't rates of growth or etching.", "tables": [{"of": "From the surface before the step over saddle 4.", "rates": [{"celsius": 400, "log10_per_second": {"r²SCAN+rVV10": 2.1, "HSE06-D3(BJ)": 0.7, "rev-vdW-DF2": 3.7, "RPBE": 3.9}, "spread_in_decades": 3.0}, {"celsius": 600, "log10_per_second": {"r²SCAN+rVV10": 4.6, "HSE06-D3(BJ)": 3.6, "rev-vdW-DF2": 5.9, "RPBE": 6.1}, "spread_in_decades": 2.3}, {"celsius": 800, "log10_per_second": {"r²SCAN+rVV10": 6.3, "HSE06-D3(BJ)": 5.4, "rev-vdW-DF2": 7.3, "RPBE": 7.4}, "spread_in_decades": 1.9}, {"celsius": 1000, "log10_per_second": {"r²SCAN+rVV10": 7.4, "HSE06-D3(BJ)": 6.6, "rev-vdW-DF2": 8.2, "RPBE": 8.4}, "spread_in_decades": 1.6}]}, {"of": "Backwards from the path's end over saddle 4.", "rates": [{"celsius": 400, "log10_per_second": {"r²SCAN+rVV10": -1.6, "HSE06-D3(BJ)": -2.6, "rev-vdW-DF2": 1.1, "RPBE": 1.2}, "spread_in_decades": 3.7}, {"celsius": 600, "log10_per_second": {"r²SCAN+rVV10": 1.9, "HSE06-D3(BJ)": 1.1, "rev-vdW-DF2": 4.0, "RPBE": 4.1}, "spread_in_decades": 2.9}, {"celsius": 800, "log10_per_second": {"r²SCAN+rVV10": 4.1, "HSE06-D3(BJ)": 3.4, "rev-vdW-DF2": 5.8, "RPBE": 5.8}, "spread_in_decades": 2.4}, {"celsius": 1000, "log10_per_second": {"r²SCAN+rVV10": 5.6, "HSE06-D3(BJ)": 5.0, "rev-vdW-DF2": 7.0, "RPBE": 7.1}, "spread_in_decades": 2.0}]}]}, "notes": ["Where two minima follow each other on the path, the saddle between them wasn't located. They can differ in conformation or in bonding.", "HSE06-D3(BJ)'s values are less sure, since the program warned of saddle 4 (gap may close)."], "states": {"about": "All of these are r²SCAN+rVV10's, unless a key names another method. An atom's number is its place in the cell, and a bonded neighbour is any atom within about 1.3 times the sum of the covalent radii, which at a saddle can be a mere contact. Energies count from the surface before the step, with any arriving gas far away. An imaginary wavenumber is from DFT's curvature along a direction that the optimiser's model gave, so its size is a lower limit. Bader's charges are left out where their basins were doubtful, and on a slab with covalent bonds between like atoms, where their signs can mislead. Löwdin's are on another scale, and are too positive by the electrons that their orbitals miss, as their mean shows. Atoms' moments are Hirshfeld's. A slab's gap and edges are those of the whole thin slab at its k-points, surface states and underside included, so they aren't the material's own. Those points omit Γ, so they can overstate even the slab's gap, and serve only to compare states. The dipole is the whole cell's, and is positive where its positive end is on top.", "in_order": [{"state": "the surface before the step", "is": "a minimum", "energy_eV": 0.0, "bonded_neighbours_Å": {"Ge7": "Si19 2.47, Ge8 2.56, As23 2.57", "As23": "Si39 2.40, Si38 2.43, Ge11 2.45, Ge7 2.57"}, "loewdin_charges_e": {"Ge7": -0.08, "As23": 0.03, "mean of all atoms": 0.04}, "moments_muB": {"cell": 1.0, "Ge8": 0.51}, "gap_eV": {"r²SCAN+rVV10": 0.37, "HSE06-D3(BJ)": 0.66}, "band_edges_from_the_vacuum_eV": {"r²SCAN+rVV10": {"highest_filled": -4.85, "lowest_empty": -4.48}, "HSE06-D3(BJ)": {"highest_filled": -4.89, "lowest_empty": -4.24}}, "dipole_e_Å": -0.14}, {"state": "the path's start", "is": "a minimum", "energy_eV": 0.0}, {"state": "intermediate 1", "is": "a minimum", "energy_eV": 0.33}, {"state": "saddle 1", "is": "a saddle", "energy_eV": 0.45, "imaginary_wavenumber_per_cm": 99, "bonded_neighbours_Å": {"Ge7": "Si19 2.38, As23 2.48, Ge8 2.48", "As23": "Si39 2.42, Si38 2.45, Ge11 2.46, Ge7 2.48"}, "loewdin_charges_e": {"Ge7": 0.16, "As23": 0.02, "mean of all atoms": 0.04}, "moments_muB": {"cell": 1.0, "Ge11": 0.34, "Ge7": 0.22}, "gap_eV": {"r²SCAN+rVV10": 0.35, "HSE06-D3(BJ)": 0.51}, "dipole_e_Å": -0.17}, {"state": "intermediate 2", "is": "a minimum", "energy_eV": 0.4}, {"state": "saddle 2", "is": "a saddle", "energy_eV": 1.1, "imaginary_wavenumber_per_cm": 112, "bonded_neighbours_Å": {"Ge7": "Si19 2.39, Si39 2.72, As23 2.43, Ge8 2.49", "As23": "Ge11 2.39, Ge7 2.43, Si38 2.44"}, "loewdin_charges_e": {"Ge7": 0.12, "As23": -0.01, "mean of all atoms": 0.04}, "moments_muB": {"cell": 1.0, "Ge7": 0.17, "As23": 0.14, "Si39": 0.13, "Ge11": 0.12}, "gap_eV": {"r²SCAN+rVV10": 0.3, "HSE06-D3(BJ)": 0.56}, "dipole_e_Å": -0.18, "other_bonds_since_the_reactants": "Ge7–Si39 formed, and As23–Si39 parted"}, {"state": "intermediate 3", "is": "a minimum", "energy_eV": 0.65, "other_bonds_since_the_reactants": "Ge7–Si39 formed, and As23–Si39 parted"}, {"state": "saddle 3", "is": "a saddle", "energy_eV": 1.46, "imaginary_wavenumber_per_cm": 88, "bonded_neighbours_Å": {"Ge7": "As23 2.40, Si39 2.45, Si19 2.52, Si38 2.59, Ge8 3.01", "As23": "Ge11 2.37, Ge7 2.40"}, "loewdin_charges_e": {"Ge7": 0.03, "As23": -0.01, "mean of all atoms": 0.04}, "moments_muB": {"cell": 1.0, "As23": 0.35, "Ge11": 0.16}, "gap_eV": {"r²SCAN+rVV10": 0.39, "HSE06-D3(BJ)": 0.67}, "dipole_e_Å": -0.07, "other_bonds_since_the_reactants": "Ge7–Si38 and Ge7–Si39 formed, and As23–Si38 and As23–Si39 parted"}, {"state": "intermediate 4", "is": "a minimum", "energy_eV": 0.92, "other_bonds_since_the_reactants": "Ge7–Si38, Ge7–Si39 and Ge8–As23 formed, and Ge7–Ge8, As23–Si38 and As23–Si39 parted"}, {"state": "saddle 4", "is": "a saddle", "energy_eV": 1.5, "imaginary_wavenumber_per_cm": 40, "bonded_neighbours_Å": {"Ge7": "Si39 2.35, Si38 2.39, As23 2.41, Ge11 2.62", "As23": "Ge7 2.41, Ge8 2.55, Ge11 2.62"}, "loewdin_charges_e": {"Ge7": 0.06, "As23": 0.04, "mean of all atoms": 0.04}, "moments_muB": {"cell": 1.0, "Ge11": 0.25, "Ge7": 0.13}, "gap_eV": {"r²SCAN+rVV10": 0.32, "HSE06-D3(BJ)": 0.56}, "dipole_e_Å": -0.09, "other_bonds_since_the_reactants": "Ge7–Ge11, Ge7–Si38, Ge7–Si39 and Ge8–As23 formed, and Ge7–Ge8, Ge7–Si19, As23–Si38 and As23–Si39 parted"}, {"state": "intermediate 5", "is": "a minimum", "energy_eV": -0.39, "bonded_neighbours_Å": {"Ge7": "Si39 2.38, Si38 2.41, Ge11 2.44, As23 2.49", "As23": "Si19 2.39, Ge8 2.48, Ge7 2.49"}, "loewdin_charges_e": {"Ge7": 0.02, "As23": -0.07, "mean of all atoms": 0.04}, "moments_muB": {"cell": 1.0, "Ge11": 0.54}, "gap_eV": {"r²SCAN+rVV10": 0.41, "HSE06-D3(BJ)": 0.73}, "dipole_e_Å": -0.1, "other_bonds_since_the_reactants": "Ge7–Ge11, Ge7–Si38, Ge7–Si39, Ge8–As23 and Si19–As23 formed, and Ge7–Ge8, Ge7–Si19, Ge11–As23, As23–Si38 and As23–Si39 parted"}, {"state": "saddle 5", "is": "a saddle", "energy_eV": -0.37, "imaginary_wavenumber_per_cm": 95, "bonded_neighbours_Å": {"Ge7": "Si39 2.38, Si38 2.40, Ge11 2.42, As23 2.48", "As23": "Si19 2.39, Ge8 2.47, Ge7 2.48"}, "loewdin_charges_e": {"Ge7": 0.01, "As23": -0.06, "mean of all atoms": 0.04}, "moments_muB": {"cell": 1.0, "Ge11": 0.41}, "gap_eV": {"r²SCAN+rVV10": 0.25, "HSE06-D3(BJ)": 0.44}, "dipole_e_Å": -0.1, "other_bonds_since_the_reactants": "Ge7–Ge11, Ge7–Si38, Ge7–Si39, Ge8–As23 and Si19–As23 formed, and Ge7–Ge8, Ge7–Si19, Ge11–As23, As23–Si38 and As23–Si39 parted"}, {"state": "the path's end", "is": "a minimum", "energy_eV": -0.53, "bonded_neighbours_Å": {"Ge7": "Si38 2.41, Si39 2.41, Ge11 2.43, As23 2.46", "As23": "Si19 2.39, Ge7 2.46, Ge8 2.53"}, "loewdin_charges_e": {"Ge7": 0.0, "As23": -0.06, "mean of all atoms": 0.04}, "moments_muB": {"cell": 1.0, "Ge8": 0.53}, "gap_eV": {"r²SCAN+rVV10": 0.53, "HSE06-D3(BJ)": 0.87}, "dipole_e_Å": -0.1, "other_bonds_since_the_reactants": "Ge7–Ge11, Ge7–Si38, Ge7–Si39, Ge8–As23 and Si19–As23 formed, and Ge7–Ge8, Ge7–Si19, Ge11–As23, As23–Si38 and As23–Si39 parted"}]}, "structures": {"about": "Positions in Å of the reacting groups and the atoms that hold them, with the vacuum along +z. The slab is periodic in its plane, so two bonded atoms may be printed a cell apart. The minima and saddles are r²SCAN+rVV10's.", "the path's start": "Ge7 8.27 3.85 15.45; Ge8 10.77 3.82 14.92; Ge11 8.70 7.81 14.58; Si19 7.79 2.08 13.80; As23 7.80 5.70 13.73; Si38 5.73 5.79 12.46; Si39 9.69 5.74 12.26", "saddle 1": "Ge7 8.79 3.76 14.79; Ge8 11.21 3.86 15.35; Ge11 8.66 7.79 14.86; Si19 7.75 1.89 13.74; As23 7.80 5.77 13.74; Si38 5.71 5.76 12.46; Si39 9.72 5.77 12.27", "saddle 2": "Ge7 8.85 4.05 14.40; Ge8 11.13 3.88 15.39; Ge11 8.72 7.89 14.66; Si19 7.77 2.04 13.67; As23 7.36 5.96 14.26; Si38 5.68 5.82 12.50; Si39 9.74 5.61 12.35", "saddle 3": "Ge7 7.85 4.78 13.79; Ge8 10.52 3.92 14.87; Ge11 8.56 7.79 14.84; Si19 7.69 2.27 13.63; As23 6.84 6.25 15.39; Si38 5.77 5.70 12.55; Si39 9.66 5.67 12.39", "saddle 4": "Ge7 7.81 5.78 13.53; Ge8 10.56 4.14 14.66; Ge11 8.83 7.53 15.19; Si19 7.69 2.04 13.83; As23 8.41 5.01 15.73; Si38 5.67 5.75 12.46; Si39 9.75 5.76 12.21", "saddle 5": "Ge7 7.76 5.75 13.75; Ge8 10.71 3.84 14.53; Ge11 8.55 7.73 14.90; Si19 7.79 2.00 13.72; As23 8.33 3.81 15.20; Si38 5.71 5.76 12.50; Si39 9.63 5.77 12.27", "the path's end": "Ge7 7.77 5.68 13.75; Ge8 10.83 3.83 14.90; Ge11 8.69 7.73 14.66; Si19 7.81 2.02 13.74; As23 8.32 3.80 15.24; Si38 5.72 5.76 12.49; Si39 9.67 5.77 12.26"}, "notes_on_the_results": {"doubts": ["The program warned of the electronic state or energy of saddle 2 (unconfirmed state)."]}, "run_times": ["r²SCAN+rVV10 relaxation in our DFT code, with the learned potential PET-MAD choosing the steps, 5 runs (144 atoms): 161 to 393 s each on 16 vCPUs (AMD EPYC).", "r²SCAN+rVV10 single point in our DFT code, with a search for lower electronic states, 17 runs (144 atoms): 116 to 693 s each on 16 vCPUs (AMD EPYC).", "search for the step's paths with the learned potential PET-MAD and D3(BJ) (144 atoms): 5,262 s on 16 vCPUs (AMD EPYC).", "r²SCAN+rVV10 search for saddles and their ends in our DFT code, with the learned potential PET-MAD choosing the steps (144 atoms): 12,731 s on 16 vCPUs (AMD EPYC).", "rev-vdW-DF2 single point in our DFT code, with a search for lower electronic states (144 atoms): 171 s on 16 vCPUs (Intel Xeon).", "RPBE single point in our DFT code, with a search for lower electronic states (144 atoms): 118 s on 16 vCPUs (AMD EPYC).", "HSE06-D3(BJ) single point in our DFT code, with a search for lower electronic states (144 atoms): 29 s on one H200.", "rev-vdW-DF2 single points on 7 structures in our DFT code, with a search for lower electronic states (144 atoms): 1,304 s on 16 vCPUs (AMD EPYC).", "RPBE single points on 7 structures in our DFT code, with a search for lower electronic states (144 atoms): 1,268 s on 16 vCPUs (AMD EPYC).", "HSE06-D3(BJ) single points on 7 structures in our DFT code, with a search for lower electronic states (144 atoms): 155 s on one H200.", "r²SCAN+rVV10 force constants by finite differences in our DFT code, 8 runs (144 atoms): 1,302 to 1,968 s each on 16 vCPUs (AMD EPYC)."]}